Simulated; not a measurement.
{"formula": "La6FeNi2", "space_group": "P2_1/c", "property": "plasma frequency and Fermi velocity", "method": {"name": "r²SCAN", "program": "The DFT code and BoltzTraP2 26.3.1", "known_error": "In our tests on 28 metals, its plasma frequencies missed the measured ones by 13% in the median and were mostly too high, most of all in the magnets Fe and FeSn, at 1.7 and 2.6 times the measured."}, "notes": ["BoltzTraP2 interpolated the bands from 12602 irreducible k-points. The sums over the Fermi surface are at 300 K, without spin–orbit coupling. The plasma frequency is Drude's, unscreened. All electrons are taken to have one mean free path λ, which isn't calculated. Correlations that make electrons heavier are left out.", "These are the figures of the magnetic order that is given, and can change much with that order.", "The remaining notes are on the crystal's structure and ground state.", "r²SCAN puts the magnetic metals Cr, Fe and Co too low in energy beside many of their compounds, so one that has been made can seem unstable, most of all where that element is among its competing phases."], "caution": "The crystal's structure or ground state is in some doubt; see the notes after the results.", "values": {"plasma_frequency_eV": 1.81, "rms_fermi_velocity_1e5_m_per_s": 1.88, "resistivity_times_mean_free_path_1e-16_ohm_m2": 30.5, "lowest_plasma_frequency_eV": 1.67, "highest_plasma_frequency_eV": 1.97, "resistivity_times_mean_free_path_along_best_axis_1e-16_ohm_m2": 25.4, "resistivity_times_mean_free_path_along_worst_axis_1e-16_ohm_m2": 34.7}, "structure": {"cell": {"a": 6.752, "b": 7.306, "c": 12.231, "beta": 120.82}, "sites": [["La", "4e", 0.0919, 0.06, 0.2482], ["La", "4e", 0.2562, 0.6849, 0.0812], ["La", "4e", 0.3795, 0.1725, 0.0681], ["Fe", "2a", 0, 0, 0], ["Ni", "4e", 0.319, 0.1079, 0.7705]], "relaxed_in": "r²SCAN", "starting_structure": "a calculated one from the Alexandria database"}, "ground_state": {"method": "r²SCAN", "program": "dft", "energy_above_hull_meV_per_atom": 138, "magnetic_order": "antiferromagnetic", "kind_of_order_is_decided_in_this_method": false}, "notes_on_the_results": {"notes": ["The plasma frequency is 1.97 eV along c, 1.78 normal to the bc plane and 1.67 along b, with a root mean square of 1.81. On their own k-mesh, these sums have 1.03 states per eV and atom at the Fermi level.", "The resistivity times λ is 25.4 × 10⁻¹⁶ Ω m² at 7° from c, 33.0 at 7° from the normal to the bc plane and 34.7 along b, with a harmonic mean of 30.5.", "The remaining notes are on the crystal's structure and ground state.", "The magnetic order is undecided, since the lowest states are too close to rank with confidence. DFT often gives a metal weak moments that the real one lacks, so this one's may not be real."]}, "run_times": {"this_property": ["r²SCAN single point with band energies, 57 runs (18 atoms, 180 k-points, spin-polarised): from 4.2 min (bands at 369 k-points) to 10 min (bands at 394 k-points) on 16 vCPUs, summing to 6.3 h.", "BoltzTraP2, band interpolation and Boltzmann transport, 4 runs (18 atoms, 24 bands): from 4 s (76 irreducible k-points) to 11 s (1,514 irreducible k-points) on 4 vCPUs (Intel Xeon), summing to 24 s.", "BoltzTraP2, band interpolation and Boltzmann transport, 2 runs (18 atoms, 24 bands): 37 s (4,421 irreducible k-points) and 3.9 min (12,602 irreducible k-points) on 32 vCPUs (AMD EPYC).", "Together these used 103 vCPU-hours."]}}